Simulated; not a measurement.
{"formula": "Sr2MgZn3", "space_group": "Imm2", "property": "orbital make-up of the electronic states", "method": {"name": "r²SCAN, with Löwdin's projections of the states", "program": "our DFT code", "known_error": "In our tests on 61 crystals, our DFT code and VASP agreed within 0.05 eV on a centre and 1 point on a share nine times in ten, but another choice of orbitals often changes a share by 10 to 60% of itself, and typically moves a centre by 0.1 eV, or by 0.3 for an early metal's d and 0.7 for a metal's p."}, "notes": ["Our DFT code projects the states on free atoms' orbitals, made orthogonal by Löwdin's method, and our own script averages over energy, so counts and shares are approximate.", "A shell's centre is the mean energy of the middle 80% of its filled states, over all its element's atoms, and its marks are the means around their 10% and 90% points. Its count includes its share of the bonds, so a formally empty shell has one too.", "In our tests against measurement (in arXiv:1505.05245 and arXiv:2007.11150), r²SCAN put the d states of Zn and Cd 1.6 to 3.2 eV too high.", "Energies are from the Fermi level, and states are counted down to −17 eV. A shell may have gaps between its marks, so its centre is a mean and needn't be a level. Weight in a distant band can pull a mark far out, and the centre too.", "Densities of states are of both spins, and are converged to about 5%, except beside narrow peaks and in dips. Those at the Fermi level are averaged over about 0.1 eV, so beside a steep edge they take in its tail.", "The empty d shell of Sr is projected on for the shares, and not for the counts.", "The d shell of Sr is wide enough to take in part of the neighbours' states, so its weight at the Fermi level can be too high."], "caution": "Some of these results are doubtful; see the notes after them.", "structure": {"cell": {"a": 4.358, "b": 4.616, "c": 16.338}, "sites": [["Sr", "2a", 0, 0, 0], ["Sr", "2b", 0, 0.5, 0.2681], ["Mg", "2a", 0, 0, 0.5947], ["Zn", "2a", 0, 0, 0.4228], ["Zn", "2b", 0, 0.5, 0.6852], ["Zn", "2b", 0, 0.5, 0.8428]], "relaxed_in": "r²SCAN", "starting_structure": "a calculated one from the Alexandria database"}, "values": {"filled_shells": {"Zn 3d": {"electrons_per_atom": 10.0, "centre_eV": -7.35, "lower_mark_eV": -7.7, "upper_mark_eV": -7.0}}, "states_at_the_fermi_level_per_eV_per_atom": 0.72, "mean_states_per_eV_per_atom_in_ranges_from_the_fermi_level": {"−1.5 to 0 eV": 0.49, "−0.3 to 0 eV": 0.7, "0 to 0.3 eV": 0.73, "0 to 1.5 eV": 0.65}, "shares_at_the_fermi_level_percent": {"Sr 4d": 48, "the rest": 51}, "states_at_the_fermi_level_per_eV_per_atom_of_its_element": {"Sr 4d": 1.03, "Zn 3d": 0.006}}, "ground_state": {"method": "r²SCAN", "program": "our DFT code", "energy_above_hull_meV_per_atom": 48, "magnetic_order": "none"}, "notes_on_the_results": {"notes": ["Within 1.5 eV of the Fermi level the density of states, per eV and atom and averaged over about 0.1 eV, is highest (0.80) at +0.50 eV. It stays above half of that from −1.23 to +1.48 eV. Within 1.5 eV of the Fermi level it is lowest (0.27) at the lower end of that range.", "The rest of the states lies in shells that aren't named, such as most elements' outer s, or in no orbital, as between the atoms. At the Fermi level it is so large that the named shells are a poor description. Most metals' empty p shells aren't projected on, so their neighbours' counts and shares take in part of that weight."]}, "run_times": {"this_property": ["Our DFT code, r²SCAN single point with density of states, 2 runs (6 atoms, 9×9×9 k-mesh, 16×16×16 k-mesh for the density of states): 44 to 47 s each on 16 vCPUs (AMD EPYC).", "Of these, the runs added for the analysis of the shells (methods run: r²SCAN) used 13 vCPU-minutes.", "Of these, the runs added for the analysis of the Fermi level (methods run: r²SCAN) used 12 vCPU-minutes.", "A calculation may also rest on runs that weren't added for it."]}}